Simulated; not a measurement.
{"material": "C2/m CuAl(11-2) on P6₃/mmc Tl(10-11)", "family": "joints between two conductors", "design": {"substrate": "Tl", "film": "CuAl", "fit": 1}, "method": "One abrupt interface between two stoichiometric slabs in vacuum, at 0 K, with the film strained to the substrate. Indices are on the axes of each space group's standard setting. Each crystal was relaxed beforehand in r²SCAN+rVV10 in VASP. The learned potential PET-MAD ranked its faces and endings, and with D3 chose the arrangement, and but for magnetic metals and some other magnets set the film's thinning and inner displacements and each slab's far face, which DFT holds as they are. r²SCAN+rVV10 in our DFT code (PAW, 480 eV, dipole correction) relaxed up to 6 Å on each side of the interface, and the same atoms of each slab alone, for up to three pairs of endings. The values are those of the pair with the highest work of separation less the cost of its two cuts, which is the potential's less what the bare slabs gain in DFT.", "check_against_measurements": {"summary": "The works were compared with published values for 30 pairs. The 6 pairs of solid elements, whose values rest on estimated surface energies, were 0.27 J/m² off (root mean square), but the 24 of a metal on a carbide, nitride or boride, mostly measured as liquid drops and then raised by 28% (the median by which the solid metals' calculated surface energies exceed their liquids' measured surface tensions), were 1.3 J/m² too high on average, and their differences hardly beat predicting none (1.15 against 1.26 J/m²). The work functions of 41 faces, nearly all of elements, were 0.31 eV off, and 0.11 eV too low on average. Works between other compounds, and the distance, are unchecked. About a fifth of the library was added after this comparison: most of its magnets, ordered alloys and semimetals, every crystal of over 24 atoms, and those with Pr, Nd or a noble gas.", "properties": {"work of separation": {"bar": "missed, with an error in a change of 1.18 J/m², against a bar of 0.45 and 1.44 for predicting no change", "least_change_taken_as_resolved": "1.45 J/m²"}, "contact potential": {"bar": "missed, with an error in a change of 0.41 eV, against a bar of 0.30 and 0.82 for predicting no change", "least_change_taken_as_resolved": "0.45 eV"}}}, "warnings": ["Nothing tests how far the two crystals would react in time, or whether this interface could be grown. Other faces, endings or oxygen contents can give very different values."], "substrate": {"formula": "Tl", "space_group": "P6_3/mmc", "lattice_lengths_A": [3.499, 3.499, 5.533], "face": "(10-11)", "cells_in_the_ending": 1, "outer_planes_before_relaxing": "Tl, Tl at 0.4 Å, Tl at 2.7 Å", "bare_work_function_eV": 3.61}, "film": {"formula": "CuAl", "space_group": "C2/m", "lattice_lengths_A": [11.932, 4.062, 6.834], "face": "(11-2)", "cells_in_the_ending": 1, "outer_planes_before_relaxing": "Cu, CuAl at 0.6 Å, CuAl₂ at 1.1 Å, CuAl at 1.5 Å", "on_the_relaxed_bare_face": "each element's outermost atom lies at a depth of 0.0 Å for Cu and 0.4 Å for Al", "note": "The lattice lengths are the unstrained crystal's, and the bare levels the strained film's.", "bare_work_function_eV": 4.44}, "fit": "2 cells of CuAl(11-2) on 5 of Tl(10-11), with [021] along [4-51-3], in 110.4 Å² and 150 atoms; the film is strained by +2.5% and +0.1% in the plane and −0.8% along its normal", "values": {"work_of_separation_J_per_m2": 1.39, "shortest_distance_across_A": 2.72, "contact_potential_eV": 0.84}, "standard_errors": {"work_of_separation_J_per_m2": 0.07, "contact_potential_eV": 0.09, "shortest_distance_across_A": 0.07}, "definitions": {"work_of_separation_J_per_m2": "The energy to part the interface into two relaxed slabs, with the film still strained.", "shortest_distance_across_A": "The shortest distance between an atom of the substrate and one of the film.", "contact_potential_eV": "The film's work function less the substrate's, on the bare faces that join.", "standard_errors": "Rough allowances for tied endings, a field in a slab, charge in r²SCAN's bands or a semimetal's gap on the k-mesh. They aren't statistical, and leave out the method's own error."}, "search": ["the learned potential PET-MAD, with D3's dispersion, relaxed 48 placings of 3 pairs of endings, and has a work of separation of 1.50 J/m² for this one", "Tl ends, before relaxing and in one cell of its face, in Tl, Tl at 0.4 Å, Tl at 2.7 Å", "CuAl ends, before relaxing and in one cell of its face, in Cu, CuAl at 0.6 Å, CuAl₂ at 1.1 Å, CuAl at 1.5 Å"], "other_endings": ["in the same DFT with CuAl ending in Cu, Cu at 0.6 Å, CuAl at 1.1 Å, CuAl₂ at 1.7 Å, which ranks 0.01 J/m² behind: contact potential +0.66 eV and work of separation 1.53 J/m², with a bare work function of 4.27 eV for CuAl and Cu–Tl nearest across (its joined cell's furthest atom, of Tl, moved 1.15 Å)", "in the same DFT with CuAl ending in CuAl, CuAl₂ at 0.6 Å, CuAl at 0.9 Å, CuAl at 1.4 Å, which ranks 0.03 J/m² behind: contact potential +0.80 eV and work of separation 1.35 J/m², with a bare work function of 4.40 eV for CuAl and Cu–Tl nearest across (its joined cell's furthest atom, of Tl, moved 0.53 Å)", "another pair of endings ties with the first, in this ranking or in the potential's alone, so its values could have come first"], "bonding": "shortest distance across 2.72 Å (Cu–Tl, the film's atom first); contacts within 1.17 times their covalent radii and 0.7 Å of both atoms' shortest: Cu–Tl 12.7 per nm² at 2.72–3.20 Å, Al–Tl 7.2 per nm² at 2.83–3.08 Å", "structure": {"cell_A": [[-8.747, -6.308, 0.0], [8.747, -6.308, 0.0], [0.0, 0.0, 38.4]], "symbols": "Tl Tl Tl Tl Tl Tl Tl Tl Tl Tl Tl Tl Tl Tl Tl Tl Tl Tl Tl Tl Tl Tl Tl Tl Tl Tl Tl Tl Tl Tl Tl Tl Tl Tl Tl Tl Tl Tl Tl Tl Tl Tl Tl Tl Tl Tl Tl Tl Tl Tl Cu Al Al Cu Al Cu Al Al Cu Cu Cu Al Al Cu Al Cu Al Al Cu Cu Cu Al Al Cu Al Cu Al Al Cu Cu Cu Al Al Cu Al Cu Al Al Cu Cu Cu Al Al Cu Al Cu Al Al Cu Cu Cu Al Al Cu Al Cu Al Al Cu Cu Cu Al Al Cu Al Cu Al Al Cu Cu Cu Al Al Cu Al Cu Al Al Cu Cu Cu Al Al Cu Al Cu Al Al Cu Cu Cu Al Al Cu Al Cu Al Al Cu Cu", "substrate_atoms": 50, "positions_from_the_learned_potential_A": [[-5.23, -4.96, 7.15], [3.51, -7.95, 7.53], [-3.48, -3.59, 9.84], [5.25, -6.51, 10.23], [3.5, -8.49, 12.44], [-3.5, -5.09, 12.88], [5.25, -7.18, 15.07], [3.43, -10.1, 15.67], [-3.53, -5.87, 17.62], [5.44, -8.66, 18.18], [-1.73, -4.96, 7.15], [-1.74, -1.65, 7.53], [0.01, -3.59, 9.84], [-0.0, -0.2, 10.23], [-1.75, -2.18, 12.44], [-0.0, -5.09, 12.88], [0.04, -0.8, 15.18], [-1.75, -3.75, 15.57], [-0.1, -6.32, 17.72], [-0.01, -3.1, 18.54], [1.77, -4.96, 7.15], [1.76, -1.65, 7.53], [3.51, -3.59, 9.84], [-5.25, -6.51, 10.23], [1.75, -2.18, 12.44], [3.5, -5.09, 12.88], [-5.34, -7.15, 15.18], [1.62, -3.77, 15.64], [3.47, -5.79, 17.63], [-5.62, -8.51, 18.28], [0.02, -11.26, 7.15], [0.01, -7.95, 7.53], [1.76, -9.9, 9.84], [1.75, -6.51, 10.23], [0.0, -8.49, 12.44], [-7.0, -5.09, 12.88], [1.77, -7.13, 15.06], [-0.03, -10.01, 15.66], [-7.2, -5.68, 18.2], [1.98, -8.76, 18.35], [5.26, -4.96, 7.15], [-3.49, -7.95, 7.53], [-1.74, -9.9, 9.84], [-1.75, -6.51, 10.23], [-3.5, -8.49, 12.44], [7.0, -5.09, 12.88], [-1.82, -7.17, 15.06], [5.1, -3.77, 15.52], [7.02, -5.97, 17.68], [-2.21, -9.11, 18.27], [-3.25, -2.35, 31.25], [3.16, -2.97, 30.92], [-0.89, -2.56, 30.85], [-7.25, -7.34, 30.85], [-4.65, -6.77, 30.93], [6.64, -6.58, 30.58], [0.03, -11.57, 30.52], [5.39, -4.45, 30.15], [-6.2, -5.21, 30.03], [1.12, -3.19, 29.58], [-0.22, -1.09, 28.93], [5.9, -8.15, 28.79], [-6.43, -7.44, 28.55], [4.47, -6.05, 28.43], [7.06, -5.64, 28.28], [0.86, -11.53, 28.07], [3.05, -3.86, 28.02], [-0.58, -3.11, 27.63], [-3.17, -3.91, 27.54], [-4.61, -8.15, 27.0], [-6.01, -6.09, 26.47], [0.14, -0.57, 26.44], [5.28, -6.13, 26.06], [-1.31, -11.07, 25.93], [1.28, -10.64, 25.78], [3.86, -3.91, 25.62], [-2.72, -2.54, 25.5], [2.42, -1.79, 25.12], [-0.17, -2.57, 25.09], [7.15, -6.83, 24.54], [5.72, -4.78, 24.01], [-5.59, -5.57, 23.93], [-0.5, -11.12, 23.55], [1.7, -3.45, 23.48], [-4.49, -9.34, 23.27], [-1.93, -2.59, 23.14], [0.25, -1.23, 22.99], [5.39, -6.79, 22.67], [-5.97, -7.59, 22.61], [-7.33, -5.51, 22.07], [-0.02, -3.44, 21.54], [-2.62, -10.54, 21.48], [2.49, -3.44, 21.05], [4.67, -8.42, 20.96], [-1.54, -1.75, 20.74], [1.08, -1.3, 20.61], [-5.43, -6.25, 20.61], [-0.51, -11.94, 20.47], [5.76, -6.23, 20.18], [-4.45, -4.25, 19.68], [-3.25, -8.66, 31.25], [3.16, -9.28, 30.92], [-0.89, -8.87, 30.85], [1.5, -7.34, 30.85], [4.1, -6.77, 30.93], [-2.11, -6.58, 30.58], [0.03, -5.26, 30.52], [-3.36, -4.45, 30.15], [2.55, -5.21, 30.03], [1.12, -9.5, 29.58], [-0.22, -7.4, 28.93], [-2.85, -8.15, 28.79], [2.32, -7.44, 28.55], [-4.27, -6.05, 28.43], [-1.69, -5.64, 28.28], [0.86, -5.22, 28.07], [3.05, -10.17, 28.02], [-0.58, -9.41, 27.63], [-3.17, -10.22, 27.54], [4.14, -8.15, 27.0], [2.74, -6.09, 26.47], [0.14, -6.88, 26.44], [-3.47, -6.13, 26.06], [-1.31, -4.76, 25.93], [1.28, -4.33, 25.78], [-4.89, -3.91, 25.62], [-2.72, -8.85, 25.5], [2.42, -8.1, 25.12], [-0.17, -8.88, 25.09], [-1.59, -6.83, 24.55], [-3.03, -4.77, 24.0], [3.15, -5.57, 23.94], [-0.5, -4.81, 23.55], [1.7, -9.76, 23.49], [4.26, -9.33, 23.29], [-1.92, -8.9, 23.15], [0.27, -7.53, 23.02], [-3.35, -6.8, 22.7], [2.79, -7.58, 22.6], [1.41, -5.49, 22.06], [-0.02, -9.77, 21.52], [-2.65, -4.22, 21.47], [2.48, -9.74, 21.09], [-4.02, -8.42, 20.97], [-1.48, -8.03, 20.79], [1.05, -7.6, 20.65], [3.26, -6.21, 20.57], [-0.5, -5.59, 20.45], [-2.96, -6.23, 20.23], [4.39, -4.22, 19.67]], "relaxed_positions_A": [[-5.23, -4.96, 7.15], [3.51, -7.95, 7.53], [-3.48, -3.59, 9.84], [5.25, -6.51, 10.23], [3.5, -8.49, 12.44], [-3.5, -5.09, 12.88], [5.25, -7.14, 15.02], [3.46, -10.06, 15.64], [-3.5, -5.81, 17.59], [5.43, -8.61, 18.17], [-1.73, -4.96, 7.15], [-1.74, -1.65, 7.53], [0.01, -3.59, 9.84], [-0.0, -0.2, 10.23], [-1.75, -2.18, 12.44], [0.0, -5.09, 12.88], [0.03, -0.78, 15.09], [-1.72, -3.69, 15.56], [-0.02, -6.26, 17.66], [-0.03, -3.02, 18.46], [1.77, -4.96, 7.15], [1.76, -1.65, 7.53], [3.51, -3.59, 9.84], [-5.25, -6.51, 10.23], [1.75, -2.18, 12.44], [3.5, -5.09, 12.88], [-5.34, -7.11, 15.15], [1.66, -3.74, 15.59], [3.53, -5.72, 17.54], [-5.64, -8.54, 18.26], [0.02, -11.26, 7.15], [0.01, -7.95, 7.53], [1.76, -9.9, 9.84], [1.75, -6.51, 10.23], [0.0, -8.49, 12.44], [-7.0, -5.09, 12.88], [1.75, -7.12, 15.02], [-0.03, -9.98, 15.65], [-7.16, -5.68, 18.04], [2.05, -8.71, 18.32], [5.26, -4.96, 7.15], [-3.49, -7.95, 7.53], [-1.74, -9.9, 9.84], [-1.75, -6.51, 10.23], [-3.5, -8.49, 12.44], [7.0, -5.09, 12.88], [-1.81, -7.1, 15.02], [5.15, -3.7, 15.46], [7.03, -5.9, 17.63], [-2.3, -9.03, 18.25], [-3.23, -2.34, 31.27], [3.18, -2.96, 30.95], [-0.87, -2.55, 30.87], [-7.23, -7.32, 30.88], [-4.62, -6.75, 30.96], [6.66, -6.56, 30.61], [0.06, -11.55, 30.54], [5.41, -4.43, 30.18], [-6.17, -5.2, 30.06], [1.14, -3.17, 29.61], [-0.19, -1.08, 28.96], [5.92, -8.13, 28.82], [-6.41, -7.42, 28.58], [4.5, -6.03, 28.46], [7.08, -5.62, 28.31], [0.88, -11.51, 28.1], [3.08, -3.84, 28.05], [-0.55, -3.09, 27.66], [-3.14, -3.89, 27.57], [-4.58, -8.13, 27.03], [-5.99, -6.07, 26.5], [0.16, -0.55, 26.47], [5.3, -6.11, 26.08], [-1.28, -11.05, 25.96], [1.3, -10.62, 25.81], [3.88, -3.89, 25.65], [-2.7, -2.52, 25.53], [2.44, -1.77, 25.15], [-0.15, -2.55, 25.12], [7.17, -6.82, 24.56], [5.73, -4.78, 24.01], [-5.59, -5.56, 23.95], [-0.48, -11.11, 23.57], [1.71, -3.44, 23.47], [-4.48, -9.35, 23.26], [-1.91, -2.57, 23.15], [0.27, -1.24, 22.99], [5.4, -6.78, 22.65], [-5.95, -7.57, 22.6], [-7.34, -5.51, 22.05], [-0.03, -3.44, 21.52], [-2.6, -10.53, 21.45], [2.47, -3.42, 21.02], [4.66, -8.43, 20.95], [-1.54, -1.75, 20.7], [1.07, -1.29, 20.6], [-5.46, -6.28, 20.54], [-0.49, -11.91, 20.37], [5.74, -6.23, 20.19], [-4.47, -4.25, 19.67], [-3.23, -8.64, 31.27], [3.18, -9.26, 30.95], [-0.87, -8.85, 30.87], [1.52, -7.32, 30.88], [4.12, -6.75, 30.96], [-2.08, -6.56, 30.61], [0.06, -5.24, 30.54], [-3.33, -4.43, 30.18], [2.58, -5.2, 30.06], [1.14, -9.48, 29.61], [-0.19, -7.38, 28.96], [-2.83, -8.13, 28.82], [2.34, -7.42, 28.58], [-4.25, -6.03, 28.46], [-1.67, -5.62, 28.31], [0.88, -5.2, 28.1], [3.08, -10.15, 28.05], [-0.55, -9.39, 27.66], [-3.14, -10.2, 27.57], [4.16, -8.13, 27.03], [2.76, -6.07, 26.5], [0.16, -6.86, 26.47], [-3.45, -6.11, 26.08], [-1.28, -4.74, 25.96], [1.3, -4.32, 25.81], [-4.86, -3.89, 25.65], [-2.7, -8.83, 25.53], [2.44, -8.08, 25.15], [-0.15, -8.86, 25.12], [-1.57, -6.81, 24.56], [-3.02, -4.78, 24.0], [3.15, -5.56, 23.96], [-0.48, -4.78, 23.57], [1.72, -9.76, 23.49], [4.27, -9.32, 23.29], [-1.91, -8.88, 23.16], [0.29, -7.54, 23.02], [-3.35, -6.79, 22.68], [2.8, -7.56, 22.61], [1.42, -5.49, 22.05], [-0.02, -9.77, 21.54], [-2.65, -4.21, 21.45], [2.46, -9.72, 21.07], [-4.04, -8.43, 20.94], [-1.47, -8.03, 20.76], [1.05, -7.59, 20.65], [3.24, -6.26, 20.52], [-0.49, -5.57, 20.38], [-2.98, -6.24, 20.24], [4.38, -4.24, 19.69]], "largest_force_eV_per_A": 0.025}, "run_times": ["structure search with the learned potential PET-MAD and D3 (150 atoms): 290 s on 16 vCPUs (Intel Xeon).", "r²SCAN+rVV10 relaxation of a slab in our DFT code, 7 runs (50 to 150 atoms): 97 to 583 s each on 16 vCPUs (AMD EPYC, Intel Xeon).", "r²SCAN+rVV10 single point of a slab in our DFT code, 3 runs (150 atoms): 164 to 359 s each on 60 vCPUs (AMD EPYC, Intel Xeon).", "r²SCAN+rVV10 single point of a slab in our DFT code, 4 runs (50 to 100 atoms): 85 to 376 s each on 16 vCPUs (Intel Xeon)."]}